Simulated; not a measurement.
{"series": "Loss of CO from CoCp(CO)Z (Z neutral) as a neutral molecule, in the gas", "what_changes": "the ligand Z, which stays", "about": "These values are gathered from the members' own records, and the series may have further members that aren't given here. A pair of members is compared in the methods that have both. The methods disagree on it if two put it in opposite orders, each by more than any stated margin, and it's otherwise too close to tell if one is within that margin. Signs are counted likewise. A percentage is null where the mean size is within the margin. Agreement between methods doesn't show that they're right.", "quantities": [{"quantity": "the reaction's enthalpy at 298 K, in kJ/mol"}, {"quantity": "the length of the bond that breaks, in Å", "methods_and_checks": ["Relaxed in PBE0-D3(BJ), in the DFT code. On 33 measured gas-phase bond lengths, PBE0-D3(BJ) is off by a mean of 0.009 Å (0.5%), and passes the marks that were set beforehand."], "members": [{"member": "CoCp(C2H4)(CO) (Z = C2H4, ethylene)", "PBE0-D3(BJ)": 1.72}, {"member": "CoCp(vtms)(CO) (Z = vtms, vinyltrimethylsilane)", "PBE0-D3(BJ)": 1.719}, {"member": "CoCp(C2Me2)(CO) (Z = C2Me2, 2-butyne)", "PBE0-D3(BJ)": 1.717}, {"member": "CoCp(CO)2 (Z = CO, carbonyl)", "PBE0-D3(BJ)": 1.723}, {"member": "CoCp(CO)(N2) (Z = N2, dinitrogen)", "PBE0-D3(BJ)": 1.73}, {"member": "CoCp(CO)(CNMe) (Z = CNMe, methyl isocyanide)", "PBE0-D3(BJ)": 1.712}, {"member": "CoCp(CO)(PF3) (Z = PF3, trifluorophosphine)", "PBE0-D3(BJ)": 1.719}, {"member": "CoCp(CO)(PH3) (Z = PH3, phosphine)", "PBE0-D3(BJ)": 1.707}, {"member": "CoCp(CO)(PEt3) (Z = PEt3, triethylphosphine)", "PBE0-D3(BJ)": 1.693}, {"member": "CoCp(CO)(NH3) (Z = NH3, ammine)", "PBE0-D3(BJ)": 1.784}, {"member": "CoCp(CO)(NMe3) (Z = NMe3, trimethylamine)", "PBE0-D3(BJ)": 1.782}, {"member": "CoCp(CO)(py) (Z = py, pyridine)", "PBE0-D3(BJ)": 1.787}, {"member": "CoCp(CO)(NCMe) (Z = NCMe, acetonitrile)", "PBE0-D3(BJ)": 1.718}, {"member": "CoCp(CO)(OH2) (Z = OH2, aqua)", "PBE0-D3(BJ)": 1.779}, {"member": "CoCp(CO)(thf) (Z = thf, tetrahydrofuran)", "PBE0-D3(BJ)": 1.78}, {"member": "CoCp(CO)(SMe2) (Z = SMe2, dimethyl sulfide)", "PBE0-D3(BJ)": 1.703}]}]}